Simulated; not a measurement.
{"formula": "Cu2SiS3", "space_group": "Cc", "property": "relaxed structure and formation energy", "method": {"name": "r²SCAN", "program": "dft", "known_error": "On compounds other than oxides and halides in our tests, it missed measured formation enthalpies by 0.06 eV per atom and volumes by 1.6% on average. Its competing phases and elements may have used one too. Put on one zero, their energies agreed within 0.13 meV per atom in nine of ten, but about one magnetic run in fifty ended in another state."}, "notes": ["A learned potential took the relaxation's first steps, and DFT finished it. No distortion of lower symmetry was looked for, except any that an order of spins or orbitals brings, so the crystal may be unstable against one.", "The hull is built from a list of measured and predicted phases of these elements, in the same method. Most of those were relaxed by a learned potential and then loosely by DFT, which in a few left the potential's cell as it was.", "In our tests the cohesive energies of 22 transition metals missed by 0.4 eV per atom on average, and a compound carries its elements' errors in proportion.", "A label such as Cu1 counts that element's sites, in the structure's order.", "The formation energy is relative to fcc Cu, diamond Si and orthorhombic S₈.", "The relaxed crystal is itself among the listed phases, one from the Materials Project.", "r²SCAN puts Cu's and Ag's filled d levels too high, so such a compound's gap is typically 0.6 to 1.1 eV too narrow, and can close."], "values": {"formation_energy_eV_per_atom": -0.551, "energy_above_hull_meV_per_atom": 6, "cohesive_energy_eV_per_atom": 4.1, "band_gap_eV": 1.62, "gap_is_direct": true, "least_direct_gap_eV": 1.62, "density_g_per_cm3": 3.99, "volume_Å3_per_atom": 17.42, "magnetic_order": "none", "dimensions_of_bonding": 3, "is_polar": true, "nearest_neighbours_Å": {"Si–S": 2.1, "Cu–S": 2.27}, "neighbours": {"Cu1": "4 S at 2.27 to 2.33 Å [CuS₄ tetrahedron, angles 105 to 115°]", "Cu2": "4 S at 2.27 to 2.31 Å [CuS₄ tetrahedron]", "Si": "4 S (2 at 2.10, 1 at 2.22 and 1 at 2.25 Å) [SiS₄ tetrahedron, angles 106 to 115°]", "S1": "1 Si at 2.10 Å and 3 Cu (2 at 2.28 and 1 at 2.29 Å)", "S2": "1 Si at 2.10 Å and 3 Cu (2 at 2.27 and 1 at 2.29 Å)", "S3": "2 Si at 2.22 and 2.25 Å and 2 Cu at 2.31 and 2.33 Å"}, "shortest_distances_of_other_pairs_Å": {"Cu–Si": 3.53, "Cu–Cu": 3.6, "Si–Si": 3.67}, "lowest_mixture_of_other_formulas": [{"formula": "Cu5Si2S7", "space_group": "C2", "share_of_atoms": 0.849, "formation_energy_eV_per_atom": -0.55, "structure_is_by_analogy": true}, {"formula": "SiS2", "space_group": "Ibam", "share_of_atoms": 0.114, "formation_energy_eV_per_atom": -0.759, "structure_is_from": "the Materials Project"}, {"formula": "Cu4Si", "space_group": "P2_13", "share_of_atoms": 0.038, "formation_energy_eV_per_atom": -0.081, "structure_is_from": "our own calculations"}], "energy_above_that_mixture_meV_per_atom": 6}, "measured": ["Measured: band gap 2.56 eV (powder).", "Measured: density 3.63 g/cm³ (low-temperature)."], "structure": {"cell": {"a": 6.308, "b": 11.103, "c": 6.288, "beta": 108.32}, "sites": [["Cu", "4a", 0, 0.0875, 0], ["Cu", "4a", 0, 0.2549, 0.4969], ["Si", "4a", 0.0215, 0.4152, 0.0197], ["S", "4a", 0.3716, 0.4158, 0.1168], ["S", "4a", 0.3821, 0.2387, 0.6171], ["S", "4a", 0.387, 0.0758, 0.1442]], "relaxed_in": "r²SCAN", "before_relaxation": {"source": "a calculated one from the Materials Project", "space_group": "Cc", "cell": {"a": 6.349, "b": 11.172, "c": 6.337, "beta": 108.36}, "sites": [["Cu", "4a", 0, 0.0875, 0], ["Cu", "4a", 0.0027, 0.2551, 0.4983], ["Si", "4a", 0.0239, 0.4154, 0.0214], ["S", "4a", 0.3742, 0.4157, 0.1179], ["S", "4a", 0.3847, 0.2386, 0.619], ["S", "4a", 0.3887, 0.0759, 0.1458]]}}, "notes_on_the_results": {"notes": ["Through its 4 S, each Cu shares corners with 7 Cu (Cu–S–Cu 103 to 113°) and 5 Si. Through its 4 S, Si shares corners with 10 Cu and 2 Si (Si–S–Si 110°).", "The Cu₅Si₂S₇ in the mixture lies 8 meV per atom below a measured form, which is in space group Cc (COD 2107232).", "Another structure of this formula, one from the Materials Project in space group Cmc2_1, lies 2 meV per atom above the crystal, which counts as a tie, and has nearly the same volume.", "No moments survive from a start with parallel spins.", "The band gap is direct, at Γ."]}, "run_times": {"relaxation_and_ground_state": ["r²SCAN single point, 2 runs (12 atoms): 16 s (45 k-points, spin-polarised) and 26 s (192 k-points) on 4 vCPUs (AMD EPYC).", "r²SCAN relaxation (12 atoms, 45 k-points, 4 steps): 15 s on 4 vCPUs (AMD EPYC).", "r²SCAN single point with band energies (12 atoms, 45 k-points, bands at 118 k-points): 15 s on 16 vCPUs (AMD EPYC).", "r²SCAN single point with band energies (12 atoms, 45 k-points, bands at 22 k-points): 15 s on 4 vCPUs (AMD EPYC).", "Together these used 8.8 vCPU-minutes."]}}